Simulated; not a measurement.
{"formula": "YFeBC", "space_group": "P4/nmm", "property": "band gap", "method": {"name": "HSE06, without phonons or spin–orbit coupling", "program": "dft", "known_error": "In our tests HSE06 closed several narrow gaps, of up to 0.3 eV, and an optical one of 0.75 eV. A zero can also be false where the real crystal has a lower symmetry."}, "notes": ["The remaining notes are on the crystal's structure and ground state.", "r²SCAN puts the magnetic metals Cr, Fe and Co too low in energy beside many of their compounds, so one that has been made can seem unstable, most of all where that element is among its competing phases.", "r²SCAN can give a metal moments that are too large, or that the real one lacks, and can choose the wrong order."], "caution": "The crystal's structure or ground state is in some doubt; see the notes after the results.", "values": {"band_gap_eV": 0.0}, "structure": {"origin_choice": 2, "cell": {"a": 3.532, "c": 8.037}, "sites": [["Y", "2c", 0.25, 0.25, 0.34], ["Fe", "2a", 0.75, 0.25, 0], ["B", "2c", 0.25, 0.25, 0.827], ["C", "2c", 0.25, 0.25, 0.6446]], "relaxed_in": "r²SCAN", "starting_structure": "a calculated one from the Alexandria database"}, "ground_state": {"method": "r²SCAN", "program": "dft", "energy_above_hull_meV_per_atom": 61, "band_gap_eV": 0.0, "magnetic_order": "ferromagnetic", "kind_of_order_is_decided_in_this_method": false}, "notes_on_the_results": {"notes": ["Neither spin has a gap at the Fermi level in HSE06.", "The remaining notes are on the crystal's structure and ground state.", "The magnetic order is undecided, since the lowest states are too close to rank with confidence."]}, "run_times": {"this_property": ["HSE06 single point with band energies (8 atoms, 144 k-points, bands at 7 k-points, spin-polarised): 21 s on 16 vCPUs (AMD EPYC).", "HSE06 single point (8 atoms, 144 k-points, spin-polarised): 17 s on 16 vCPUs (AMD EPYC).", "Together these used 10 vCPU-minutes."]}}